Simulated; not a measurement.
{"formula": "Mg3HgSe4", "space_group": "Pmn2_1", "property": "relaxed structure and formation energy", "method": {"name": "r²SCAN+rVV10", "program": "dft", "known_error": "On compounds with a large volume per atom in our tests, it missed measured formation enthalpies by 0.06 eV per atom and volumes by 1.7% on average. Its competing phases and elements may have used any of our builds. Put on one zero, their energies agreed within 0.13 meV per atom in nine of ten, but about one magnetic run in fifty ended in another state."}, "notes": ["A learned potential took the relaxation's first steps, and DFT finished it. No distortion of lower symmetry was looked for, except any that an order of spins or orbitals brings, so the crystal may be unstable against one.", "The values with spin–orbit coupling rest on a further run, with no atom moved. All the others leave it out.", "The hull is built from a list of measured and predicted phases of these elements, in the same method. Most of those were relaxed by a learned potential and then loosely by DFT, which in a few left the potential's cell as it was.", "A label such as Mg1 counts that element's sites, in the structure's order.", "The formation energy is relative to hcp Mg, solid Hg and trigonal Se.", "Our list of phases has no other structure of this formula, so none was compared.", "The gap in r²SCAN+rVV10 is typically 20 to 30% too narrow, by our tests."], "values": {"formation_energy_eV_per_atom": -1.138, "energy_above_hull_meV_per_atom": 30, "cohesive_energy_eV_per_atom": 3.26, "band_gap_eV": 2.1, "gap_is_direct": true, "least_direct_gap_eV": 2.1, "density_g_per_cm3": 4.57, "volume_Å3_per_atom": 26.75, "magnetic_order": "none", "formation_energy_with_spin_orbit_eV_per_atom": -1.14, "band_gap_with_spin_orbit_eV": 2.0, "least_direct_gap_with_spin_orbit_eV": 2.0, "dimensions_of_bonding": 3, "is_polar": true, "nearest_neighbours_Å": {"Mg–Se": 2.56, "Hg–Se": 2.67}, "neighbours": {"Mg1": "4 Se (3 at 2.56 and 1 at 2.57 Å) [MgSe₄ tetrahedron]", "Mg2": "4 Se (3 at 2.56 and 1 at 2.57 Å) [MgSe₄ tetrahedron]", "Hg": "4 Se (3 at 2.67 and 1 at 2.68 Å) [HgSe₄ tetrahedron]", "Se1": "3 Mg (2 at 2.56 and 1 at 2.57 Å) and 1 Hg at 2.68 Å", "Se2": "3 Mg at 2.56 Å and 1 Hg at 2.67 Å", "Se3": "3 Mg (2 at 2.56 and 1 at 2.57 Å) and 1 Hg at 2.67 Å"}, "lowest_mixture_of_other_formulas": [{"formula": "MgSe", "space_group": "Fm-3m", "share_of_atoms": 0.75, "formation_energy_eV_per_atom": -1.473, "structure_is_from": "the Materials Project"}, {"formula": "HgSe", "space_group": "P3_221", "share_of_atoms": 0.25, "formation_energy_eV_per_atom": -0.254, "structure_is_from": "the Materials Project"}], "energy_above_that_mixture_meV_per_atom": 30}, "structure": {"cell": {"a": 8.466, "b": 7.33, "c": 6.896}, "sites": [["Mg", "2a", 0, 0.1674, 0], ["Mg", "4b", 0.2496, 0.3337, 0.4996], ["Hg", "2a", 0, 0.833, 0.5028], ["Se", "2a", 0, 0.1767, 0.372], ["Se", "2a", 0, 0.8342, 0.8905], ["Se", "4b", 0.2425, 0.3378, 0.8718]], "relaxed_in": "r²SCAN+rVV10", "before_relaxation": {"source": "a calculated one from the Alexandria database", "space_group": "Pmn2_1", "cell": {"a": 8.569, "b": 7.435, "c": 6.992}, "sites": [["Mg", "2a", 0, 0.1666, 0], ["Mg", "4b", 0.25, 0.3342, 0.4995], ["Hg", "2a", 0, 0.8335, 0.5007], ["Se", "2a", 0, 0.1781, 0.3713], ["Se", "2a", 0, 0.8342, 0.8897], ["Se", "4b", 0.2415, 0.3384, 0.8709]]}}, "notes_on_the_results": {"notes": ["Through its 4 Se, each Mg shares corners with 8 Mg (Mg–Se–Mg 111 to 112°) and 4 Hg. Through its 4 Se, Hg shares corners with 12 Mg.", "The HgSe in the mixture lies 24 meV per atom below its usual form, which is in space group F-43m (COD 9000047).", "The relaxed crystal is itself among the listed phases, one from Alexandria.", "No moments survive from a start with parallel spins.", "The band gap is direct, at Γ."]}, "run_times": {"relaxation_and_ground_state": ["The learned potential PET-MAD, first guess at the structure, which DFT may not use (16 atoms): 10 s on 4 vCPUs (Intel Xeon).", "r²SCAN+rVV10 single point, 2 runs (16 atoms): 15 s (3×3×3 k-mesh) and 34 s (24 k-points, spin-polarised) on 4 vCPUs (AMD EPYC).", "r²SCAN+rVV10 single point (16 atoms, 96 k-points): 19 s on 16 vCPUs (AMD EPYC).", "r²SCAN+rVV10 relaxation (16 atoms, 24 k-points, 4 steps): 9 s on 16 vCPUs (AMD EPYC).", "r²SCAN+rVV10 single point with band energies (16 atoms, 24 k-points, bands at 54 k-points): 18 s on 16 vCPUs (AMD EPYC).", "r²SCAN+rVV10 single point with band energies (16 atoms, 24 k-points, bands at 9 k-points): 23 s on 4 vCPUs (AMD EPYC).", "r²SCAN+rVV10+SOC single point with band energies (16 atoms, 3×3×3 k-mesh, bands at 12 k-points): 33 s on 16 vCPUs (AMD EPYC).", "Together these used 27 vCPU-minutes."]}}